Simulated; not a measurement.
{"formula": "Mn6Co5Rh", "space_group": "Immm", "property": "relaxed structure and formation energy", "method": {"name": "r²SCAN", "program": "dft", "known_error": "On magnetic metals in our tests, it missed measured formation enthalpies by 0.08 eV per atom and volumes by 2% on average. Its competing phases and elements may have used any of our builds. Put on one zero, their energies agreed within 0.13 meV per atom in nine of ten, but about one magnetic run in fifty ended in another state."}, "notes": ["A learned potential took the relaxation's first steps, and DFT finished it. No distortion of lower symmetry was looked for, except any that an order of spins or orbitals brings, so the crystal may be unstable against one.", "The hull is built from a list of measured and predicted phases of these elements, in the same method. Most of those were relaxed by a learned potential and then loosely by DFT, which in a few left the potential's cell as it was.", "In our tests the cohesive energies of 22 transition metals missed by 0.4 eV per atom on average, and a compound carries its elements' errors in proportion.", "The states at the Fermi level are averaged over about 0.1 eV.", "A label such as Mn1 counts that element's sites, in the structure's order.", "The formation energy is relative to antiferromagnetic δ-Mn (lower in r²SCAN than its usual form), ferromagnetic fcc Co (lower in r²SCAN than its usual form) and fcc Rh.", "Our list of phases has no other structure of this formula, so none was compared.", "r²SCAN puts the magnetic metals Cr, Fe and Co too low in energy beside many of their compounds, so one that has been made can seem unstable, most of all where that element is among its competing phases. In our tests, the formation energies of CoSb, Co₂P, Zr₂Co, HfCo₂, FeGe, FeSi and Cr₃Si lay about 0.1 to 0.2 eV per atom above measured ones, but those of Pt's alloys with Cr or Fe (CrPt₃, FePt, FePt₃ and Fe₃Pt) lay about as far below.", "r²SCAN can give a metal moments that are too large, or that the real one lacks, and can choose the wrong order.", "r²SCAN's large moments on Mn made several metals' volumes over 5% too large in our tests."], "values": {"formation_energy_eV_per_atom": -0.153, "energy_above_hull_meV_per_atom": 76, "cohesive_energy_eV_per_atom": 4.19, "band_gap_eV": 0.0, "states_at_fermi_level_per_eV_per_atom": 0.77, "unenhanced_sommerfeld_coefficient_mJ_per_K2_per_mol_of_atoms": 1.81, "density_g_per_cm3": 8.45, "volume_Å3_per_atom": 11.9, "magnetic_order": "ferromagnetic", "kind_of_order_is_decided_in_this_method": true, "net_moment_μB_per_formula_unit": 24.47, "dimensions_of_bonding": 3, "is_polar": false, "nearest_neighbours_Å": {"Mn–Co": 2.45, "Mn–Rh": 2.52}, "neighbours": {"Mn1": "6 Co (4 at 2.46 and 2 at 2.52 Å), 2 Rh at 2.52 Å and 6 Mn (1 at 2.76, 4 at 2.91 and 1 at 2.99 Å)", "Mn2": "7 Co at 2.45 to 2.51 Å, 1 Rh at 2.54 Å and 6 Mn at 2.82 to 2.93 Å", "Co1": "8 Mn (4 at 2.46 and 4 at 2.51 Å), 2 Rh at 2.88 Å and 4 Co at 2.88 Å", "Co2": "8 Mn (2 at 2.46, 2 at 2.47 and 4 at 2.48 Å) and 6 Co at 2.88 Å", "Co3": "8 Mn (2 at 2.45, 4 at 2.51 and 2 at 2.52 Å), 2 Rh at 2.87 Å and 4 Co at 2.88 Å", "Rh": "8 Mn (4 at 2.52 and 4 at 2.54 Å) and 6 Co (4 at 2.87 and 2 at 2.88 Å)"}, "lowest_mixture_of_other_formulas": [{"formula": "MnCo2", "space_group": "Cmmm", "share_of_atoms": 0.5, "formation_energy_eV_per_atom": -0.151, "structure_is_from": "our own calculations"}, {"formula": "Mn2Co", "space_group": "I4/mmm", "share_of_atoms": 0.25, "formation_energy_eV_per_atom": -0.227, "structure_is_from": "our own calculations"}, {"formula": "Mn2Rh", "space_group": "Cmcm", "share_of_atoms": 0.25, "formation_energy_eV_per_atom": -0.39, "structure_is_from": "Alexandria"}], "energy_above_that_mixture_meV_per_atom": 76}, "structure": {"cell": {"a": 4.068, "b": 5.757, "c": 12.2}, "sites": [["Mn", "4g", 0, 0.2401, 0], ["Mn", "8l", 0, 0.2547, 0.3298], ["Co", "2b", 0, 0.5, 0.5], ["Co", "4i", 0, 0, 0.1672], ["Co", "4j", 0.5, 0, 0.3342], ["Rh", "2c", 0.5, 0.5, 0]], "relaxed_in": "r²SCAN", "before_relaxation": {"source": "a calculated one from the Alexandria database", "space_group": "Immm", "cell": {"a": 4.089, "b": 5.769, "c": 12.27}, "sites": [["Mn", "4g", 0, 0.2402, 0], ["Mn", "8l", 0, 0.2547, 0.3298], ["Co", "2b", 0, 0.5, 0.5], ["Co", "4i", 0, 0, 0.1674], ["Co", "4j", 0.5, 0, 0.3339], ["Rh", "2c", 0.5, 0.5, 0]]}}, "run_times": {"relaxation_and_ground_state": ["The learned potential PET-OMat, first guess at the structure, which DFT may not use (12 atoms): 11 s on 4 vCPUs (AMD EPYC).", "r²SCAN single point, 18 runs (spin-polarised): from 20 s (12 atoms, 64 k-points) to 96 s (12 atoms, 240 k-points, light settings) on 4 vCPUs (Intel Xeon), summing to 12 min.", "r²SCAN single point, 21 runs (spin-polarised): from 9 s (24 atoms, 120 k-points, light settings) to 2.2 min (48 atoms, 144 k-points) on 16 vCPUs, summing to 11 min.", "r²SCAN relaxation, 8 runs (spin-polarised): from 13 s (12 atoms, 243 k-points, 5 steps) to 84 s (24 atoms, 140 k-points, 5 steps) on 16 vCPUs, summing to 7.3 min.", "r²SCAN single point, with its SCF unconverged (12 atoms, 240 k-points, spin-polarised, light settings): 6.0 min on 4 vCPUs (Intel Xeon).", "r²SCAN single point (12 atoms, 240 k-points, spin-polarised, light settings): 3.0 min on 16 vCPUs (Intel Xeon).", "r²SCAN single point with band energies (12 atoms, 576 k-points, bands at 249 k-points, spin-polarised): 39 s on 16 vCPUs (Intel Xeon).", "Together these used 7.1 vCPU-hours."]}}